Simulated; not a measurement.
{"formula": "GdCoC", "space_group": "P4_2/mmc", "property": "surface energy and work function", "of": {"face": "(1 0 0)", "termination": "half a plane of Gd2C, with Co2C at 1.82 Å beneath it as cut"}, "method": {"name": "r²SCAN on a slab", "program": "dft", "known_error": "In our r²SCAN tests on four faces of Fe and Ni, work functions were 0.25 to 1.0 eV too low, and Fe's mean surface energy matched measurement; other magnets' are untested."}, "notes": ["The slab was started in the crystal's magnetic order, and no other was tried at the face.", "The surface stress is rough: in our test on one face of a metal, it went from 0.8 to 1.9 N/m with the mesh and the thickness.", "The moments are sizes, for each element's outermost atoms, however deep those lie. Each is within a sphere whose radius is about 0.4 of its atom's shortest bond, so a change in that bond at the face changes the value by that alone.", "The cut leaves half of one plane on each side, and a face that ends in a whole plane can have very different values.", "The slab is bare and stoichiometric. A learned potential (PET-OMat, with Tb for Gd) chose its cut and starting positions, from which r²SCAN relaxed it, with its middle held. A reconstruction may have been missed, and no other thickness was tried.", "The remaining notes are on the crystal's structure and ground state.", "r²SCAN can give a metal moments that are too large, or that the real one lacks, and can choose the wrong order."], "caution": "Some of these results are doubtful; see the notes after them.", "values": {"surface_energy_J_per_m2": 2.27, "work_function_eV": 2.6, "tensile_surface_stress_averaged_over_directions_N_per_m": 1.4, "outer_atoms_move_out_from_slab_middle_A": {"Gd": -0.3, "C": -1.16}, "moment_within_spheres_of_topmost_atoms_μB": {"Gd": 6.93, "Co": 1.08}, "their_moment_within_spheres_in_the_crystal_μB": {"Gd": 6.95, "Co": 1.28}}, "structure": {"cell": {"a": 3.643, "c": 7.082}, "sites": [["Gd", "2e", 0, 0, 0.25], ["Co", "2b", 0.5, 0.5, 0], ["C", "2c", 0, 0.5, 0]], "relaxed_in": "r²SCAN", "starting_structure": "a calculated one from the Materials Project", "slab": {"atoms": 36, "thickness_A": 10.9, "surface_cell": {"a": 7.08, "b": 7.29, "gamma": 90.0}}}, "ground_state": {"method": "r²SCAN", "program": "dft", "energy_above_hull_meV_per_atom": 0, "magnetic_order": "antiferromagnetic"}, "notes_on_the_results": {"notes": ["Relaxing forms new Co–C bonds of 1.78 Å in place of severed ones.", "It moves Gd atoms by up to 2.6 Å, so the values are of a face that has rearranged, and may no longer end as it was cut.", "The cut breaks 31.0 Gd–Co (3.13 Å), 23.3 Gd–Gd (3.54 to 3.64 Å), 15.5 Gd–C (2.54 Å) and 3.9 Co–C (1.82 Å) bonds per nm², for the two new faces together.", "Another cut of this face gives 1.99 J/m², as the mean of its two sides."]}, "run_times": {"this_property": ["The learned potential PET-OMat, first guess at the structure, which DFT may not use (12 atoms): 8 s on 4 vCPUs (AMD EPYC).", "The learned potential PET-OMat, screening and relaxations of candidate slabs, 3 runs (at most 96 atoms): from 87 s (1 face) to 6.2 min (12 faces) on 16 vCPUs (AMD EPYC), summing to 10 min.", "r²SCAN relaxation in a fixed cell, 4 runs (spin-polarised, cell with vacuum): from 2.4 min (36 atoms, 30 k-points, 7 steps) to 33 min (72 atoms, 15 k-points, 6 steps) on 16 vCPUs, summing to 93 min.", "r²SCAN relaxation in a fixed cell (96 atoms, 15 k-points, spin-polarised, cell with vacuum, 7 steps): 7.7 min on 32 vCPUs (AMD EPYC).", "r²SCAN single point, 5 runs (spin-polarised): from 2.4 min (36 atoms, 64 k-points, cell with vacuum) to 21 min (48 atoms, 66 k-points, cell with vacuum) on 16 vCPUs, summing to 66 min.", "r²SCAN single point (12 atoms, 1,176 k-points, spin-polarised): 4.3 min on 4 vCPUs (Intel Xeon 6975P-C).", "r²SCAN single point (96 atoms, 28 k-points, spin-polarised, cell with vacuum): 6.6 min on 32 vCPUs (AMD EPYC).", "r²SCAN single point, 3 runs (spin-polarised): from 5 s (12 atoms, 1,152 k-points) to 9 s (24 atoms, 588 k-points) on one H100 GPU, summing to 21 s.", "Together these used 53 vCPU-hours and 21 s of an H100.", "These runs were for 5 cuts of its faces together."]}}